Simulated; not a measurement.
{"formula": "MgCrP2O7", "space_group": "P2_1/c", "property": "altermagnetism and spin splitting", "method": {"name": "r²SCAN+U (U = 1 eV on Cr)", "program": "dft", "known_error": "Its classing of a given order agreed with a second analysis for all 137 antiferromagnets in our tests, so it is as sure as the calculated order and structure."}, "notes": ["The remaining notes are on the crystal's structure and ground state.", "In our tests on oxides, the gap in r²SCAN with a U missed measured ones by 0.5 eV on average, and was about as often too wide as too narrow.", "r²SCAN+U can choose the wrong magnetic order, or give one to a crystal that really has none."], "values": {"is_altermagnet": false, "largest_spin_moment_within_a_sphere_μB": 3.13, "best_other_order_less_best_altermagnet_meV_per_magnetic_atom": -1.3}, "structure": {"cell": {"a": 7.008, "b": 8.312, "c": 9.265, "beta": 109.88}, "sites": [["Mg", "4e", 0.1875, 0.0676, 0.3143], ["Cr", "4e", 0.2595, 0.0623, 0.8886], ["P", "4e", 0.0403, 0.7273, 0.9722], ["P", "4e", 0.4302, 0.7428, 0.2492], ["O", "4e", -0.0025, 0.5878, 0.8621], ["O", "4e", 0.0445, 0.6116, 0.3919], ["O", "4e", 0.1105, 0.2413, 0.4409], ["O", "4e", 0.2576, 0.6881, 0.0917], ["O", "4e", 0.3727, 0.5978, 0.7965], ["O", "4e", 0.3787, 0.2487, 0.2961], ["O", "4e", 0.4476, 0.6096, 0.3654]], "relaxed_in": "r²SCAN+U (U = 1 eV on Cr)", "starting_structure": "a calculated one from the Materials Project"}, "ground_state": {"method": "r²SCAN+U", "program": "dft", "energy_above_hull_meV_per_atom": 39, "magnetic_order": "antiferromagnetic"}, "notes_on_the_results": {"notes": ["In the calculated order, spins are opposed in all of the Cr–Cr pairs at 3.46 Å and in all at 4.87 Å. The real crystal's pattern can be another.", "It isn't an altermagnet, since an inversion takes one spin's atoms to the other's, which makes the two spins' bands the same at every k-point. Of the orders that were searched, the best altermagnet lies 1.3 meV per Cr higher. That compares the best order of each sort on the structure and k-points of the search's rougher runs, and so leaves out what each gains by relaxing.", "The remaining notes are on the crystal's structure and ground state.", "Another structure of this formula, one from the Materials Project in space group P-1, lies 28 meV per atom below the crystal."]}}